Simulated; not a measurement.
{"formula": "Tl2SnAs2Se6", "space_group": "P-3", "property": "relaxed structure and formation energy", "method": {"name": "r²SCAN+rVV10", "program": "our DFT code"}, "notes": ["A learned potential took the relaxation's first steps, and DFT finished it. No distortion of lower symmetry was looked for, except any that an order of spins or orbitals brings, so the crystal may be unstable against one.", "The values with spin–orbit coupling rest on a further run, with no atom moved. All the others leave it out. In our tests on six compounds, our DFT code and VASP differed by 0.01 eV per atom on average in the coupling's effect on the formation energy.", "The hull is built from a list of measured and predicted phases of these elements, in the same method. Most of those were relaxed by a learned potential and then loosely by DFT, which in a few left the potential's cell as it was.", "Without spin–orbit coupling, which lowers free atoms of Tl, Pb, Bi and Po, the cohesive energy is too high.", "Our list of phases has no other structure of this formula, so none was compared.", "Without spin–orbit coupling, a narrow gap in r²SCAN+rVV10 of a compound of Sb, Te, Hg or Tl can be too wide as well as too narrow."], "values": {"formation_energy_eV_per_atom": -0.337, "energy_above_hull_meV_per_atom": 0, "cohesive_energy_eV_per_atom": 3.11, "band_gap_eV": 0.82, "gap_is_direct": false, "least_direct_gap_eV": 1.05, "density_g_per_cm3": 6.15, "volume_Å3_per_atom": 28.27, "magnetic_order": "none", "formation_energy_with_spin_orbit_eV_per_atom": -0.309, "band_gap_with_spin_orbit_eV": 0.8, "least_direct_gap_with_spin_orbit_eV": 1.03, "dimensions_of_bonding": 3, "is_polar": false, "nearest_neighbours_Å": {"As–Se": 2.4, "Sn–Se": 2.71, "Tl–Se": 3.25}, "neighbours": {"Tl": "6 Se (3 at 3.25 and 3 at 3.45 Å) and 1 As at 3.33 Å [1 more As at 3.96 Å]", "Sn": "6 Se at 2.71 Å [SnSe₆ octahedron, angles 83 to 97°]", "As": "3 Se at 2.40 Å and 1 Tl at 3.33 Å", "Se": "1 As at 2.40 Å, 1 Sn at 2.71 Å (As–Se–Sn 106°) and 2 Tl at 3.25 and 3.45 Å"}, "lowest_mixture_of_other_formulas": [{"formula": "TlAsSe2", "space_group": "P2_1/c", "share_of_atoms": 0.727, "formation_energy_eV_per_atom": -0.285, "structure_is_by_analogy": true}, {"formula": "SnSe2", "space_group": "P-3m1", "share_of_atoms": 0.273, "formation_energy_eV_per_atom": -0.443, "structure_is_from": "the Materials Project"}], "energy_above_that_mixture_meV_per_atom": -9}, "measured": ["Measured: band gap 1.08 eV (powder, diffuse reflectance)."], "structure": {"cell": {"a": 7.017, "c": 7.291}, "sites": [["Tl", "2d", "1/3", "2/3", 0.3828], ["Sn", "1a", 0, 0, 0], ["As", "2d", "1/3", "2/3", 0.9262], ["Se", "6g", 0.1054, 0.333, 0.7605]], "relaxed_in": "r²SCAN+rVV10", "before_relaxation": {"source": "a calculated one, made by putting other elements into a structure from the Materials Project or the Crystallography Open Database and relaxing it with the learned potential PET-OMat", "space_group": "P-3", "cell": {"a": 7.077, "c": 7.744}, "sites": [["Tl", "2d", "1/3", "2/3", 0.3955], ["Sn", "1a", 0, 0, 0], ["As", "2d", "1/3", "2/3", 0.9406], ["Se", "6g", 0.0876, 0.338, 0.7782]]}}, "notes_on_the_results": {"notes": ["Through its 6 Se, Tl shares a face with 1 As, edges with 3 Tl, and corners with 6 Sn and 3 As. Through its 6 Se, Sn shares corners with 12 Tl and 6 As. Through its 3 Se, As shares a face with 1 Tl, and corners with 3 Tl and 3 Sn.", "The formation energy is relative to hcp Tl, grey Sn, grey As and trigonal Se.", "No moments survive from a start with parallel spins.", "The band gap is indirect, from a point near k = (0.1, 0.15, 0.3) to A. At their nearest, the two edges' k-points lie 0.29 Å⁻¹ apart. The least direct gap lies at a point near k = (0.08, −0.06, 0.48). Here k is in the reciprocal axes of the conventional cell."], "on_the_method": {"known_error": "On compounds with a large volume per atom in our tests, it missed measured formation enthalpies by 0.06 eV per atom and volumes by 1.7% on average. Its competing phases and elements may have used any of our builds. Put on one zero, their energies agreed within 0.13 meV per atom in nine of ten, but about one magnetic run in fifty ended in another state."}}, "run_times": {"relaxation_and_ground_state": ["Our DFT code, r²SCAN+rVV10 single point, 2 runs (11 atoms): 10 s (36 k-points, spin-polarised) and 11 s (4×4×4 k-mesh) on 4 vCPUs (Intel Xeon).", "Our DFT code, r²SCAN+rVV10 relaxation, 2 runs (11 atoms): 8 s (36 k-points, 9 steps) and 10 s (135 k-points, 2 steps) on 16 vCPUs (Intel Xeon).", "Our DFT code, r²SCAN+rVV10 single point with band energies, 2 runs (11 atoms, 81 k-points): 6 s (bands at 30 k-points) and 11 s (bands at 106 k-points) on 16 vCPUs (Intel Xeon).", "Our DFT code, r²SCAN+rVV10 single point with band energies, 2 runs (11 atoms, 81 k-points): 16 s (bands at 15 k-points) and 19 s (bands at 19 k-points) on 4 vCPUs (Intel Xeon).", "Our DFT code, r²SCAN+rVV10+SOC single point with band energies (11 atoms, 4×4×4 k-mesh, bands at 12 k-points): 9 s on 16 vCPUs (Intel Xeon).", "Together these used 15 vCPU-minutes."]}}